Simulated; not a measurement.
{"defect": "a vacancy of O", "place": "0.3 Å into the amorphous SiO₂ from interface 2, the first interface of SiO₂ with HfO₂", "stack": "HfO₂/SiO₂ on Si(110)", "series": ["the O vacancy in a stack of HfO₂/SiO₂ on Si(110), by its depth at interface 2, the first interface of SiO₂ with HfO₂"], "model": "The clean cell has 290 atoms and is 10.9 × 11.5 Å in the plane. It repeats 15 Å of Si, 5 Å of amorphous SiO₂, 10 Å of amorphous HfO₂ and 5 Å of amorphous SiO₂, with no vacuum. The cell is a periodic stack of 15 Å of Si(110), at its own r²SCAN lattice in the plane, and 10 Å of amorphous HfO₂, of about 8.9 g/cm³, with 5 Å of amorphous SiO₂ between them on each side. The channel's two faces have 20 Si–O and 4 Si–H bonds. The film has just enough oxygen to close every shell. The learned potentials NEP89 and PET-MAD melted the film and cooled it over about 160 ps, with restraints that kept the faces' chosen bonds, the layers and a small dipole, and kept it from crystallising. It was chosen from several such quenches for a clean gap and a weak field in the channel, in r²SCAN. r²SCAN made and undid 24 defects in it, to let it settle, and relaxed its atoms and its period. A real interface has many local structures, and this is only one model.", "method": "Plane-wave PAW DFT in our DFT code, with waves that fade out about a cutoff of 510 eV and end at 561, the one k-point (¼, ¼, ¼) and 0.01 eV of Gaussian smearing. The meta-GGA r²SCAN and the screened hybrid HSE06 each relaxed all the atoms, at a fixed lattice. The learned potential PET-MAD, which knows no charge, relaxed 66 starts near this site and proposed 9 forms. Rough neutral single points, and then the relaxed states' orbitals, suggested which charges could be stable with the Fermi level between about -1.6 and 2.7 eV on HSE06's scale below. No charge past ±4 was tried, nor past ±2 in a cell that differs from the clean one only by an O atom or an added H. r²SCAN relaxed the likeliest forms, and some that were built by rule, with the charge +2, +1 or 0. In each charge that it held, it also relaxed any new form among the lowest two that another learned potential found from those forms and 32 or more distortions. That search had two rounds, whose starts and forms are counted together, repeats included. The second had more and other distortions, and handed up to twice as many forms to r²SCAN. In the end each charge's Gaussian was moved across the layers from the defect's centre, by its fitted dipole over that charge and by 4 Å at most. The dipole was fitted again there, and that correction is the one used unless it gave a lower energy. The forms were then ranked again. HSE06 relaxed the lowest of them and further starts, with the charge +2, +1 or 0. Each charge's lowest state was then solved again, in every functional, with a free spin and a search for lower electronic states. A charge counts only if it stays at the defect. Its periodic images are removed by this study's own solution of Komsa and Pasquarello's model, with a Gaussian charge and a fitted dipole between layers of calculated permittivity, lined up at the far atoms. As a check, HSE06 relaxed each state again in a cell of twice the area, without that search. A layer's band edges are calculated apart, in the same functional on a k-mesh, and lined up by the potential at its inner atoms. They are the bulk material's, and lack a thin layer's confinement, though a monolayer's are those of the lone sheet. A crystal's have r²SCAN's shift from spin–orbit coupling, which nothing else has, and a glass's lie in the tails of its bands. No energy has vibrations or temperature.", "known_errors": "Against 10 measured levels of dangling bonds at Si and SiC under SiO₂, HSE06 was 0.58 eV off on average (28% of the gap). That failed our check, as it did no better between like cases than predicting no change. On Si its +1/0 levels were on average 0.31 eV too low (28%), and its 0/−1 levels 0.13 eV too high (12%). On SiC those of a C adatom over a second-layer C, which may not be the measured centre, were 2.01 eV too high (62%). Against 46 measured levels of main-group defects in bulk crystals, placed in the middle of such stacks' channels, HSE06 gave a value for 43, and was 0.13 eV off on average (7% of the gap). That missed our marks, but beat predicting no change between like cases. Against 24 measured levels of transition metals placed likewise, HSE06 was 0.18 eV off on average (13% of the gap). That passed our check. Against 9 measured levels in insulators, which are less surely assigned, HSE06 gave a value for 7, and was 0.54 eV off on average (8% of the insulator's calculated gap), mostly too low. That missed our marks, but beat predicting no change between like cases. Against 36 measured valence offsets at insulators, HSE06 was 0.73 eV off on average (36% of their size), mostly too low. That missed our marks, but beat predicting no change between like cases. HSE06's isotropic hyperfine couplings were a median of 22% from 9 measured ones. That missed our marks, but beat predicting no change between like cases. This stack's HSE06 barrier for holes from Si into amorphous SiO₂, as a mean over its interfaces, is 0.91 eV (20%) under the median of 4 laboratories' measurements. This stack's HSE06 barrier for holes from amorphous HfO₂ into amorphous SiO₂, as a mean over its interfaces, is 0.26 eV (25%) under the median of 2 laboratories' measurements. This stack's HSE06 barrier for electrons from the valence edge of Si into amorphous SiO₂, as a mean over its interfaces, is 0.33 eV (8%) under the median of 2 laboratories' measurements. A 4×4 k-mesh moved r²SCAN's formation energies of seven defects by up to 0.03 eV (about 1%) in a stack on Si that is 12 Å wide, and a Si vacancy's by 0.18 eV (about 5%) in one of 11 Å. The search for forms had one round unless the method says two, and it can miss a lower one, above all in a glass. After one round, a harder search put some charge over 0.1 eV lower in r²SCAN in 18 of 70 random defects, by 0.55 eV on average (19% of those formation energies) and up to 1.3. After two, a third round did so in 8 of 50 others, by 0.47 eV on average (23% of those formation energies) and up to 1.0. A state with fewer than two unpaired electrons had our DFT code's light search for lower electronic states, and its standard one lowered none of 180 such states. In 139 defects, VASP's r²SCAN levels on the same structures differed by 0.02 eV on average (0.8% of the first layer's HSE06 gap).", "notes": ["In HSE06 these atoms have left their sites in the clean stack, by up to 1.7 Å: in charge +2 and +1, O177. The energies and levels of such a charge include that rearrangement.", "A cell of twice the area moves HSE06's energy of charge +2 by +0.25 eV, so the values aren't converged to better than that.", "The defect may have further levels in its own layer's wider gap, since a charge whose orbital lies in the bands of Si can't be kept on it here.", "At a level outside the gap of Si, one of the two charges would in time give its carrier to those bands. It stays at the defect here, since this thin cell's gap is wider or its own atoms hold it."], "conventions": "Edges, levels and orbitals count from each functional's own valence edge of Si, where that layer comes nearest to the defect. A formation energy has the Fermi level there, and exchanges atoms with O₂ molecules. Atoms keep their numbers in the clean stack. The near atoms' places count from the defect's centre, with z across the layers. Each is at its periodic image nearest that, so a bond may cross the cell's edge. An IAO charge is an atom's charge in our DFT code's intrinsic atomic orbitals. A distortion includes any shift of whole layers against each other, which so small a cell can exaggerate.", "the_site_in_the_clean_stack_in_HSE06": {"atoms": [{"atom": "O284", "bonds_angstrom": ["Si 1.593", "Hf 1.982"], "bond_angles_degrees": [128.5], "iao_charge": -0.86}], "distances_between_its_neighbours_angstrom": [3.22]}, "band_edges_eV": {"HSE06": {"Si": {"valence": 0.0, "conduction": 1.13}, "amorphous SiO₂": {"valence": -3.7, "conduction": 3.77}, "amorphous HfO₂": {"valence": -2.85, "conduction": 2.7}}, "HISS": {"Si": {"valence": 0.0, "conduction": 1.41}, "amorphous SiO₂": {"valence": -4.22, "conduction": 4.32}, "amorphous HfO₂": {"valence": -3.23, "conduction": 3.12}}, "TASK": {"Si": {"valence": 0.0, "conduction": 1.0}, "amorphous SiO₂": {"valence": -3.47, "conduction": 5.03}, "amorphous HfO₂": {"valence": -2.6, "conduction": 2.72}}, "r²SCAN": {"Si": {"valence": 0.0, "conduction": 0.76}, "amorphous SiO₂": {"valence": -3.11, "conduction": 3.25}, "amorphous HfO₂": {"valence": -2.37, "conduction": 2.08}}, "G₀W₀ from HSE06, in the bulk crystal, on HSE06's scale, with no like correction to the defect's levels": {"known_error": "G₀W₀'s edges aren't shown to be better than the hybrids'. It has no vertex terms or vibrations, its gap of Si is 1.41 eV, or 26% over the 1.12 measured at room temperature, and a start from r²SCAN made seven crystals' gaps 6 to 15% narrower.", "Si": {"valence": -0.55, "conduction": 0.86}}}, "lowest held charges as the Fermi level rises through the gap of Si": {"HSE06": ["+2"], "HISS": ["+2", "0"], "TASK": ["+2", "0"], "r²SCAN": ["+2"]}, "charge_transition_levels": [{"charges": "+2/+1", "eV": {"HSE06": 1.91, "HISS": 2.07, "TASK": 1.95, "r²SCAN": 1.63}, "against Si": {"over the conduction edge": ["HSE06", "HISS", "TASK", "r²SCAN"]}, "in_HSE06": {"both_charges_can_be_the_lowest": false, "mass_weighted_distortion_angstrom_root_u": 13.5, "note": "The two charges differ in their bonds, so the distortion and any relaxation energy include that rebonding, which may have a barrier.", "from the edges of Si, eV": {"over_valence": 1.91, "under_conduction": -0.78}, "from the edges of amorphous SiO₂, eV": {"over_valence": 5.61, "under_conduction": 1.86}, "from the edges of amorphous HfO₂, eV": {"over_valence": 4.76, "under_conduction": 0.8}, "eV in a cell of twice the area": 1.64}}, {"charges": "+2/0", "eV": {"HSE06": 1.18, "HISS": 1.39, "TASK": 0.99, "r²SCAN": 0.86}, "against Si": {"over the conduction edge": ["HSE06", "r²SCAN"], "in the gap": ["HISS", "TASK"]}, "in_HSE06": {"both_charges_can_be_the_lowest": true, "mass_weighted_distortion_angstrom_root_u": 25.6, "that without the shift of the whole Si against the rest": 23.0, "note": "The two charges differ in their bonds, so the distortion and any relaxation energy include that rebonding, which may have a barrier.", "from the edges of Si, eV": {"over_valence": 1.18, "under_conduction": -0.05}, "from the edges of amorphous SiO₂, eV": {"over_valence": 4.88, "under_conduction": 2.59}, "from the edges of amorphous HfO₂, eV": {"over_valence": 4.03, "under_conduction": 1.53}, "eV in a cell of twice the area": 1.03}}, {"charges": "+1/0", "eV": {"HSE06": 0.44, "HISS": 0.72, "TASK": 0.04, "r²SCAN": 0.1}, "against Si": {"in the gap": ["HSE06", "HISS", "TASK", "r²SCAN"]}, "in_HSE06": {"both_charges_can_be_the_lowest": false, "mass_weighted_distortion_angstrom_root_u": 20.7, "that without the shift of the whole Si against the rest": 18.7, "note": "The two charges differ in their bonds, so the distortion and any relaxation energy include that rebonding, which may have a barrier.", "from the edges of Si, eV": {"over_valence": 0.44, "under_conduction": 0.68}, "from the edges of amorphous SiO₂, eV": {"over_valence": 4.15, "under_conduction": 3.32}, "from the edges of amorphous HfO₂, eV": {"over_valence": 3.3, "under_conduction": 2.26}, "eV in a cell of twice the area": 0.42}}], "U = E(q+1) + E(q−1) − 2E(q), in eV, by q": {"+1": {"HSE06": -1.46, "HISS": -1.35, "TASK": -1.91, "r²SCAN": -1.53}}, "charge_states": [{"charge": "+2", "formation_energy_eV": {"HSE06": 3.04, "HISS": 3.01, "r²SCAN": 3.89}, "in_HSE06": {"net_spin_moment_mu_B": 0, "atoms": [{"atom": "Si142", "bonds_angstrom": {"O252": 1.619, "O177": 1.621, "O288": 1.651, "O202": 1.656}, "bond_angles_degrees": [103.2, 107.9, 108.6, 108.8, 112.1, 116.0], "iao_charge": 1.76, "iao_charge_in_the_clean_stack": 1.75}, {"atom": "Hf184", "bonds_angstrom": {"O219": 1.989, "O243": 2.04, "O287": 2.051, "O172": 2.056, "O256": 2.117, "O122": 2.277}, "iao_charge": 1.56, "iao_charge_in_the_clean_stack": 1.53}, {"atom": "O135", "bonds_angstrom": {"Hf282": 2.004, "Hf194": 2.075, "Hf265": 2.076}, "bond_angles_degrees": [103.0, 111.6, 136.0], "iao_charge": -0.71, "iao_charge_in_the_clean_stack": -0.78}, {"atom": "Hf218", "bonds_angstrom": {"O204": 1.901, "O173": 1.954, "O221": 2.0, "O131": 2.15, "O160": 2.163}, "iao_charge": 1.47, "iao_charge_in_the_clean_stack": 1.53}, {"atom": "O169", "bonds_angstrom": {"Hf227": 1.919, "Hf278": 1.984}, "bond_angles_degrees": [163.8], "iao_charge": -0.73, "iao_charge_in_the_clean_stack": -0.79}, {"atom": "Hf282", "bonds_angstrom": {"O135": 2.004, "O267": 2.021, "O170": 2.077, "O251": 2.079, "O160": 2.261, "O131": 2.455, "O288": 2.5}, "iao_charge": 1.59, "iao_charge_in_the_clean_stack": 1.61}, {"atom": "O177", "bonds_angstrom": {"Si137": 1.616, "Si142": 1.621}, "bond_angles_degrees": [170.9], "iao_charge": -0.92, "iao_charge_in_the_clean_stack": -0.86}], "distances_across_the_defect_angstrom": {"Si142–Hf184": 4.21}, "new_bonds_angstrom": {"O131–Hf282": 2.46, "O135–Hf282": 2.0, "Si142–O177": 1.62, "O160–Hf282": 2.26, "O193–Hf253": 2.37}, "broken_bonds_angstrom": {"O135–Hf218": 3.22, "O169–Hf282": 3.42, "O177–Hf282": 3.88}, "largest_move_of_a_host_atom_angstrom": {"within 5 Å": 1.63, "beyond": 0.72}, "included_correction_for_periodic_images_eV": -0.46, "near_atoms_angstrom": {"O243": [1.53, 1.39, 0.68], "Hf184": [-0.34, 1.56, 1.49], "O202": [-2.08, -0.96, 0.53], "Si142": [-1.22, -2.24, -0.08], "O252": [-0.77, -1.89, -1.59], "O122": [-0.28, 2.54, -0.57], "O288": [0.07, -2.53, 0.9], "Si206": [1.32, 2.39, -0.59], "O287": [-0.84, 0.02, 2.75], "O219": [-2.29, 1.79, 1.22], "O164": [3.22, 0.0, -1.29], "O217": [2.02, 2.1, -1.98], "Hf275": [-3.59, 0.64, 0.0], "O161": [1.59, -2.88, -1.62], "Si277": [0.33, -2.62, -2.61], "O163": [-3.2, 0.73, -1.9], "O256": [0.8, 1.97, 3.23], "Hf278": [1.78, -3.55, 0.2], "O172": [-0.52, 3.59, 1.75], "O177": [-2.12, -3.58, 0.1], "Hf265": [0.39, 0.06, 4.42], "O170": [2.04, -3.32, 2.23], "O267": [-1.61, -2.66, 3.32], "O135": [0.95, -1.93, 4.17], "Hf282": [0.22, -3.52, 3.2], "Hf227": [-0.32, 4.78, -0.22], "O169": [0.54, -5.1, 0.18], "Hf194": [3.0, -2.12, 3.89], "Si137": [-2.98, -4.94, 0.02], "O251": [0.74, -5.53, 3.06], "O131": [2.22, -4.07, 4.5], "O160": [-0.63, -4.32, 5.14], "Hf218": [1.16, -4.28, 6.36], "O204": [1.68, -2.62, 7.12], "O221": [2.74, -5.45, 6.71], "O173": [0.17, -5.01, 7.88]}}, "change of HSE06's formation energy in a cell of twice the area, eV": 0.25, "higher_forms_without_the_electronic_search": {"r²SCAN": [{"eV_higher": 0.33, "net_spin_moment_mu_B": 0, "new_bonds_angstrom": {"O135–Hf282": 2.05, "Si142–O177": 1.63, "Hf218–O251": 2.81}, "broken_bonds_angstrom": {"O135–Hf218": 2.89, "O177–Hf282": 3.34}}]}}, {"charge": "+1", "formation_energy_eV": {"HSE06": 4.95, "HISS": 5.08, "r²SCAN": 5.51}, "in_HSE06": {"net_spin_moment_mu_B": 1, "atoms": [{"atom": "Si142", "bonds_angstrom": {"O252": 1.62, "O177": 1.63, "O202": 1.636, "O288": 1.654}, "bond_angles_degrees": [102.2, 107.7, 109.6, 110.4, 110.4, 116.2], "iao_charge": 1.76, "iao_charge_in_the_clean_stack": 1.75}, {"atom": "Hf184", "bonds_angstrom": {"O219": 1.97, "O287": 2.051, "O243": 2.12, "O172": 2.125, "O256": 2.15, "O122": 2.414}, "iao_charge": 1.33, "iao_charge_in_the_clean_stack": 1.53}, {"atom": "Hf241", "bonds_angstrom": {"O237": 2.024, "O190": 2.083, "O270": 2.113, "O219": 2.156, "O172": 2.24, "O140": 2.319}, "iao_charge": 1.47, "iao_charge_in_the_clean_stack": 1.62}, {"atom": "O135", "bonds_angstrom": {"Hf282": 2.053, "Hf194": 2.144, "Hf265": 2.213}, "bond_angles_degrees": [104.1, 108.5, 128.6], "iao_charge": -0.77, "iao_charge_in_the_clean_stack": -0.78}, {"atom": "Hf218", "bonds_angstrom": {"O204": 1.931, "O221": 1.989, "O173": 1.997, "O160": 2.166, "O131": 2.212, "O251": 2.668}, "iao_charge": 1.51, "iao_charge_in_the_clean_stack": 1.53}, {"atom": "O174", "bonds_angstrom": {"Si230": 1.581, "Hf275": 1.981}, "bond_angles_degrees": [120.5], "iao_charge": -0.85, "iao_charge_in_the_clean_stack": -0.87}, {"atom": "O177", "bonds_angstrom": {"Si137": 1.627, "Si142": 1.63}, "bond_angles_degrees": [167.2], "iao_charge": -0.93, "iao_charge_in_the_clean_stack": -0.86}, {"atom": "Hf282", "bonds_angstrom": {"O267": 2.006, "O135": 2.053, "O170": 2.059, "O251": 2.062, "O288": 2.241, "O169": 2.428}, "iao_charge": 1.59, "iao_charge_in_the_clean_stack": 1.61}], "distances_across_the_defect_angstrom": {"Si142–Hf184": 4.25}, "new_bonds_angstrom": {"O135–Hf282": 2.05, "Si142–O177": 1.63, "Hf218–O251": 2.67}, "broken_bonds_angstrom": {"O135–Hf218": 2.83, "O174–Hf241": 3.09, "O177–Hf282": 3.36}, "largest_move_of_a_host_atom_angstrom": {"within 5 Å": 1.62, "beyond": 0.79}, "hirshfeld_spins": {"Hf184": 0.37, "Hf241": 0.29}, "hyperfine_couplings_MHz": [{"atom": "Hf184", "isotope": "Hf-177", "isotropic": 190.4, "principal_values": [179.6, 187.5, 204.0]}, {"atom": "Hf241", "isotope": "Hf-177", "isotropic": 46.7, "principal_values": [36.6, 37.4, 66.0]}, {"atom": "O172", "isotope": "O-17", "isotropic": -11.9, "principal_values": [-23.2, -6.5, -5.9]}, {"atom": "O270", "isotope": "O-17", "isotropic": -3.5, "principal_values": [-8.9, -0.9, -0.7]}], "localised_orbitals": [{"eV": 0.73, "spin": "up", "filling": 1.0, "share_on_the_near_atoms": 0.44, "largest_shares": {"Hf184": 0.3, "Hf241": 0.23, "O172": 0.08, "O219": 0.06}}], "included_correction_for_periodic_images_eV": -0.09, "near_atoms_angstrom": {"O243": [1.5, 1.54, 0.77], "O202": [-2.07, -0.94, 0.51], "Hf184": [-0.44, 1.64, 1.62], "Si142": [-1.18, -2.17, -0.1], "O288": [0.16, -2.41, 0.85], "O252": [-0.74, -1.86, -1.63], "O122": [-0.34, 2.75, -0.52], "Si206": [1.24, 2.49, -0.53], "O287": [-0.87, 0.0, 2.77], "O219": [-2.33, 1.85, 1.09], "O164": [3.12, -0.05, -1.3], "O217": [1.87, 2.08, -1.94], "Hf275": [-3.58, 0.64, -0.04], "Si277": [0.31, -2.62, -2.64], "O163": [-3.21, 0.67, -1.95], "O161": [1.5, -3.11, -1.64], "O256": [0.87, 1.98, 3.29], "O177": [-2.01, -3.55, 0.14], "O172": [-0.41, 3.76, 1.77], "Hf265": [0.31, -0.11, 4.46], "Hf282": [0.08, -3.55, 2.77], "O170": [2.06, -3.33, 2.24], "O267": [-1.66, -2.69, 3.25], "O135": [0.86, -2.23, 4.14], "Hf241": [-2.6, 3.66, 2.23], "O169": [0.47, -4.97, 0.84], "O174": [-4.53, 2.36, 0.2], "Si230": [4.78, 2.42, 0.11], "Hf194": [2.99, -2.19, 3.91], "Si137": [-2.94, -4.89, 0.03], "O190": [-3.81, 2.53, 3.49], "O140": [-2.18, 5.33, 0.67], "O270": [-1.52, 4.48, 3.85], "O251": [0.77, -5.31, 3.61], "O131": [2.74, -4.05, 4.65], "O237": [-4.1, 4.91, 2.77], "O160": [-0.97, -4.47, 5.3], "Hf218": [1.05, -4.29, 6.06], "O204": [1.66, -2.69, 6.95], "O221": [2.44, -5.6, 6.62], "O173": [0.13, -4.81, 7.76]}}, "change of HSE06's formation energy in a cell of twice the area, eV": -0.01, "higher_forms_without_the_electronic_search": {"r²SCAN": [{"eV_higher": 0.48, "net_spin_moment_mu_B": 1}, {"eV_higher": 0.89, "net_spin_moment_mu_B": 1}]}}, {"charge": "0", "formation_energy_eV": {"HSE06": 5.39, "HISS": 5.79, "r²SCAN": 5.61}, "in_HSE06": {"net_spin_moment_mu_B": 0, "atoms": [{"atom": "Si142", "bonds_angstrom": {"O252": 1.668, "O288": 1.705, "O202": 1.719, "Hf184": 2.85}, "bond_angles_degrees": [86.2, 102.7, 104.3, 109.2, 114.0, 135.2], "iao_charge": 1.06, "iao_charge_in_the_clean_stack": 1.75}, {"atom": "Hf184", "bonds_angstrom": {"O219": 1.986, "O287": 2.063, "O243": 2.098, "O256": 2.138, "O172": 2.219, "O122": 2.491, "Si142": 2.85}, "iao_charge": 1.37, "iao_charge_in_the_clean_stack": 1.53}], "distances_across_the_defect_angstrom": {"Si142–Hf184": 2.85}, "largest_move_of_a_host_atom_angstrom": {"within 5 Å": 0.35, "beyond": 0.17}, "localised_orbitals": [{"eV": -1.13, "spin": "both", "filling": 1.0, "share_on_the_near_atoms": 0.82, "largest_shares": {"Si142": 0.39, "Hf184": 0.14, "O202": 0.1}}], "included_correction_for_periodic_images_eV": 0.0, "near_atoms_angstrom": {"Si142": [-0.62, -1.09, -0.09], "Hf184": [-0.33, 1.33, 1.38], "O252": [-0.57, -1.51, -1.7], "O243": [1.62, 1.63, 0.66], "O202": [-2.25, -1.08, 0.45], "O288": [0.07, -2.45, 0.67], "O122": [-0.27, 2.66, -0.72], "O287": [-0.9, -0.13, 2.72], "Si206": [1.32, 2.52, -0.66], "O219": [-2.28, 1.61, 1.16], "O164": [3.13, 0.0, -1.31], "Si277": [0.36, -2.47, -2.63], "O217": [2.09, 2.19, -2.01], "Hf275": [-3.64, 0.51, 0.0], "O256": [0.78, 1.85, 3.14], "O161": [1.57, -3.01, -1.69], "O163": [-3.25, 0.76, -1.91], "O172": [-0.59, 3.52, 1.65]}}, "change of HSE06's formation energy in a cell of twice the area, eV": -0.03, "higher_forms_without_the_electronic_search": {"r²SCAN": [{"eV_higher": 1.44, "net_spin_moment_mu_B": 0, "new_bonds_angstrom": {"O135–Hf282": 2.04, "Si142–O177": 1.63, "O150–Hf238": 2.58, "O160–Hf282": 2.43, "Hf218–O251": 2.37, "O237–Hf260": 2.28}, "broken_bonds_angstrom": {"O144–Hf260": 2.83, "O174–Hf241": 3.19, "O177–Hf282": 3.5}}]}}], "to_add_to_HSE06's_formation_energies_eV": {"with O from amorphous SiO₂ that is in equilibrium with the element Si": -4.29}, "agreement_of_the_functionals": {"formation_energies_of_one_sign": "3 of 3"}, "run_times": ["r²SCAN relaxation in our DFT code, 11 runs (289 to 290 atoms): 198 to 1,689 s each on 16 vCPUs (AMD EPYC, Intel Xeon).", "search of the defect's forms with the learned potential PET-MAD, 2 runs (289 atoms): 179 to 504 s each on 16 vCPUs (Intel Xeon).", "r²SCAN single point with a search for lower states in our DFT code, 5 runs (289 to 290 atoms): 184 to 628 s each on 32 vCPUs (AMD EPYC, Intel Xeon).", "r²SCAN rough single points on the proposed forms in our DFT code, 3 runs (289 atoms): 106 to 235 s each on 16 vCPUs (AMD EPYC, Intel Xeon).", "relaxations with a learned potential, and not DFT, 5 runs (289 atoms): 6 to 14 s each on one shared H100.", "HSE06 relaxation in our DFT code, 4 runs (289 to 290 atoms): 464 to 2,871 s each on 32 vCPUs (AMD EPYC, AMD EPYC 9755, Intel Xeon).", "HSE06 single point with a search for lower states in our DFT code (290 atoms): 86 s on one H200.", "HSE06 single point with a search for lower states in our DFT code, 3 runs (289 atoms): 1,011 to 3,996 s each on 60 vCPUs (AMD EPYC, Intel Xeon).", "HISS single point with a search for lower states in our DFT code, 3 runs (289 atoms): 85 to 94 s each on one H100.", "HISS single point with a search for lower states in our DFT code (290 atoms): 100 s on one H200.", "TASK single point with a search for lower states in our DFT code, 4 runs (289 to 290 atoms): 185 to 675 s each on 32 vCPUs (AMD EPYC, AMD EPYC 9755).", "HSE06 single point with a search for lower states in our DFT code (289 atoms): 246 s on one H100.", "HSE06 relaxation in our DFT code, 4 runs (579 to 580 atoms): 87 to 219 s each on one H100."]}